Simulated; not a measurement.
{"material": "A free film of monoclinic (P2₁/c) Hf0.5Zr0.5O2 with (110) faces, 8 layers of cations thick, at its crystal's own lattice, with 2 × (H2O taken up) on each face of the cell", "series": ["A free film of monoclinic (P2₁/c) Hf0.5Zr0.5O2 with (110) faces, 8 layers of cations thick, at its crystal's own lattice, with both faces ended alike. What changes is the ending.", "A free film of a compound in the phase monoclinic (P2₁/c) with (110) faces, 8 layers of cations thick, at its crystal's own lattice, with 2 × (H2O taken up) on each face of the cell. What changes is the compound.", "A free film of Hf0.5Zr0.5O2 with faces that come from the fluorite cube's {110}, 8 layers of cations thick, at its crystal's own lattice, with 2 × (H2O taken up) on each face of the cell. What changes is the phase and its face.", "A free film of monoclinic (P2₁/c) Hf0.5Zr0.5O2 with (110) faces, 8 layers of cations thick, at its crystal's own lattice, with n × (H2O taken up) on each face of the cell. What changes is the number n."], "method": "Plane-wave PAW DFT in VASP 6.6.1, with static nuclei and a 600 eV cutoff, on a neutral periodic film of Zr8Hf8O36H8 with 14 Å of vacuum and a dipole correction. It was cut from the crystal's r²SCAN+rVV10 structure (indexed on a cell of 5.109, 5.208 and 5.269 Å at 90.0°, 99.2° and 90.0°), with a face of 5.269 × 7.295 Å at 96.4°. Hf and Zr fill alternate planes, which cross the film. Energies are on a 2×1 k-mesh that is shifted off Γ. Levels are on a 2×2 one with Γ, which can miss a band's edge, and so are HSE06's energies, as differences from r²SCAN+rVV10's. One-shot HSE06 is HSE06's energy and levels on r²SCAN+rVV10's orbitals, without self-consistency. There is no vibrational energy, substrate or electrode. The learned potential PET-MAD, with an electrostatic term of ours, relaxed 1107 arrangements of a face on 1 cut of the crystal, with the inside held, and then 48 whole films. With its steps, r²SCAN+rVV10 relaxed 3 structures, and this is the lowest that keeps the phase. The others ended +0.02 and +0.05 eV from it. No larger cell was searched, and no other phase unless the film fell into it. Every atom was free, with no symmetry. The other functionals' values are single points on that structure and on its crystal's. By our own marks, a film keeps its phase if at most a twentieth of its middle layers' bonds break, as few are new, and as vectors they lie within 0.42 Å of the crystal's on average. A bond that moves by over 1.2 Å counts as broken.", "known_errors": ["r²SCAN+rVV10's adsorption energies of water, with no vibrations, against 10 heats measured on oxides' powders: 39% off on average (our mark is 25%), and 10 are too large in size; the changes between them are 59% off (mark 50%), and 26 of 33 go the right way. This missed our marks.", "r²SCAN+rVV10's adsorption energies of water and ammonia, with no vibrations, against 6 from thermal desorption off single faces of TiO2 and MgO: 24% off on average (our mark is 25%), and 5 are too large in size; the changes between them are 40% off (mark 50%), and 6 of 6 go the right way. This met our marks.", "r²SCAN+rVV10's surface energies with water, against 7 measured on powders: 62% off on average (our mark is 25%), and 0 are too large in size; the changes between them are 92% off (mark 50%), and 13 of 17 go the right way. This missed our marks.", "The crystals' ionisation energies in HSE06, one-shot or self-consistent, against 9 from photoemission on oxides and GaN: 7% off on average (our mark is 10%), and 3 are too large in size; the changes between them are 71% off (mark 50%), and 24 of 27 go the right way. This missed our marks.", "A search with twice the effort, from another seed, found a lower form, by over 0.02 J/m², in 3 of 34 films with an ending or moved ions that keep their phase. The largest gain was 0.09 J/m², or 8% of their mean surface energy.", "The records give the forms so found, but a film with no such start may have missed as much.", "With hydrogen on the faces, the levels depend on which of several nearly tied arrangements is lowest. In 33 of our first 94 watered films with several forms, those within 0.1 eV of each other differed by over 0.5 eV in the vacuum's step, and by up to 1.9 eV, or 30% of an ionisation energy.", "In PBEsol, Quantum ESPRESSO's energies for each area differ from VASP's by 1.1% on average, in 82 of our bare films.", "On average over the 306 of our bare Hf0.5Zr0.5O2 films that had both, one-shot HSE06 differs from self-consistent HSE06 by 0.2% in the energy for each area, +0.05 eV (+0.6%) in the ionisation energy and +0.13 eV (+2.4%) in the gap."], "thickness_at_the_crystal's_density_nm": 1.45, "r²SCAN+rVV10_phase": "Of the 78 bonds that its middle has as cut, it has broken 0, and it has made 0 new. As vectors they lie 0.04 Å from the crystal's. The coordination there is 6.7. So it keeps its phase.", "energies": {"about": "The film's energy over that of its crystal and the gases, for the area of its two faces, so it's their mean. The cell takes up 4 H2O, as free molecules at 0 K.", "surface_energy_J_per_m2": {"r²SCAN+rVV10": 0.297, "r²SCAN": 0.178, "PBEsol": 0.119, "LDA": 0.036, "one-shot HSE06": 0.176, "spread_as_percent_of_the_main_value": 88}, "the_compound's_usual_phase": "monoclinic (P2₁/c)", "the_film's_energy_over_that_phase's_crystal_and_the_gases_meV_per_cation": {"r²SCAN+rVV10": 88.9, "r²SCAN": 53.4, "PBEsol": 35.6, "LDA": 11.1, "one-shot HSE06": 52.6}, "its_own_crystal's_part_of_that_meV_per_cation": {"r²SCAN+rVV10": 0.4, "r²SCAN": 0.3, "PBEsol": 0.1, "LDA": 0.3, "one-shot HSE06": 0.1}, "coverage": "5.24 × (H2O taken up) per nm²", "energy_of_the_change_from_the_bare_film_eV": {"for": "each (H2O taken up)", "r²SCAN+rVV10": -1.797, "r²SCAN": -1.666, "PBEsol": -1.587, "LDA": -1.911, "one-shot HSE06": -1.511, "methods_agree_on_the_sign": "yes"}}, "r²SCAN+rVV10_stress": {"about": "The film's stress beyond its crystal's, as the mean of its two faces. It's positive where a face would shrink, and x is along the cell's first axis.", "surface_stress_N_per_m": {"xx": -0.44, "yy": 0.77, "xy": -0.01}}, "levels_eV": {"the_top's_vacuum_over_the_bottom's": {"r²SCAN+rVV10": -0.02, "r²SCAN": -0.02, "PBEsol": -0.02, "LDA": 0.0}, "about_the_edges": "Against the vacuum beside each face. The film's own edges are its last filled and first empty levels, wherever in the film they lie. The crystal's edges are those of the bulk, placed by the mean potential at the middle layers' cations, so they leave out surface states and confinement.", "the_film's_own_edges": {"r²SCAN+rVV10": {"top": {"ionisation_energy": 5.78, "electron_affinity": 1.39}, "bottom": {"ionisation_energy": 5.8, "electron_affinity": 1.41}, "gap": 4.39}, "one-shot HSE06": {"top": {"ionisation_energy": 6.54, "electron_affinity": 0.93}, "bottom": {"ionisation_energy": 6.56, "electron_affinity": 0.95}, "gap": 5.61}}, "the_crystal's_edges": {"r²SCAN+rVV10": {"top": {"ionisation_energy": 5.79, "electron_affinity": 1.47}, "bottom": {"ionisation_energy": 5.81, "electron_affinity": 1.49}, "gap": 4.32}, "one-shot HSE06": {"top": {"ionisation_energy": 6.53, "electron_affinity": 1.02}, "bottom": {"ionisation_energy": 6.55, "electron_affinity": 1.04}, "gap": 5.5}}, "change_in_the_crystal's_ionisation_energy_from_the_bare_film_as_the_faces'_mean": {"r²SCAN+rVV10": -0.33, "one-shot HSE06": -0.32, "methods_agree_on_the_sign": "yes"}}, "r²SCAN+rVV10_structure": {"about": "Coordinations are Hoppe's effective ones, with their weighted bond lengths. An anion's charge is Bader's, with its hydrogens'. A face's anions are those down to 1.2 Å under its outer layer of cations.", "space_group_within_0.05_A": "P1", "its_cut_leaves_two_like_faces": true, "the_crystal": {"coordination": 6.7, "bond_A": 2.134, "bader_charge_e": 2.66, "anions": ["4 O on 3 cations at 2.09 Å, -1.31 e", "4 O on 4 cations at 2.20 Å, -1.36 e"]}, "layers_of_cations_from_the_top": {"coordination": [6.4, 6.9, 6.7, 6.7, 6.7, 6.7, 6.8, 6.4], "bond_A": [2.116, 2.141, 2.131, 2.135, 2.134, 2.131, 2.139, 2.115], "bader_charge_e": [2.64, 2.67, 2.66, 2.66, 2.66, 2.66, 2.67, 2.65]}, "spacings_between_them_A": [1.419, 2.161, 1.486, 2.131, 1.486, 2.164, 1.416], "their_changes_from_the_crystal's_percent": [-6.2, 2.4, -1.7, 1.0, -1.7, 2.5, -6.4], "each_face's_anions_and_any_foreign_ones_inside": {"top": ["4 O on 3 cations at 2.10 Å, -1.31 e", "1 OH on 1 cation at 2.07 Å, -0.70 e", "1 OH on 2 cations at 2.20 Å, -0.71 e", "1 OH2 on 1 cation at 2.27 Å, +0.01 e"], "bottom": ["4 O on 3 cations at 2.10 Å, -1.31 e", "1 OH on 1 cation at 2.10 Å, -0.71 e", "1 OH on 2 cations at 2.17 Å, -0.69 e", "1 OH2 on 1 cation at 2.23 Å, +0.02 e"]}, "cell_A": [[5.269, 0.0, 0.0], [-0.817, 7.249, 0.0], [0.0, 0.0, 31.7]], "fractional_positions": {"H": "0.1683 0.2623 0.7794; 0.9041 0.7816 0.7656; 0.0833 0.9729 0.7602; 0.5485 0.9979 0.7266; 0.4860 0.8070 0.2749; 0.9302 0.8378 0.2408; 0.1097 0.0306 0.2354; 0.8341 0.5535 0.2206", "O": "0.0760 0.8322 0.7586; 0.1071 0.1868 0.7559; 0.5281 0.9044 0.7052; 0.3579 0.5168 0.7048; 0.8790 0.5303 0.7032; 0.0461 0.0124 0.6813; 0.7200 0.2407 0.6650; 0.2489 0.3337 0.6399; 0.8940 0.7261 0.6372; 0.3979 0.7403 0.6370; 0.4680 0.0352 0.5925; 0.9665 0.0454 0.5910; 0.6186 0.4315 0.5892; 0.1355 0.5308 0.5668; 0.8195 0.7643 0.5479; 0.3329 0.8592 0.5271; 0.9794 0.2435 0.5235; 0.4816 0.2516 0.5212; 0.5458 0.5522 0.4791; 0.0479 0.5614 0.4765; 0.6995 0.9468 0.4742; 0.2133 0.0452 0.4527; 0.8983 0.2792 0.4335; 0.4148 0.3741 0.4121; 0.0606 0.7598 0.4090; 0.5591 0.7684 0.4079; 0.6290 0.0627 0.3634; 0.1335 0.0787 0.3630; 0.7819 0.4744 0.3609; 0.3089 0.5680 0.3356; 0.9880 0.7974 0.3189; 0.1457 0.2750 0.2971; 0.5052 0.8993 0.2966; 0.6686 0.2869 0.2958; 0.9013 0.6264 0.2441; 0.9396 0.9793 0.2433", "Hf": "0.0706 0.2967 0.6962; 0.6028 0.4992 0.6538; 0.1625 0.8015 0.5841; 0.6974 0.0171 0.5365; 0.2445 0.3180 0.4692; 0.7737 0.5325 0.4231; 0.3215 0.8332 0.3565; 0.8726 0.0584 0.3100", "Zr": "0.1537 0.7473 0.6913; 0.7050 0.9738 0.6441; 0.2525 0.2751 0.5775; 0.7825 0.4899 0.5314; 0.3288 0.7904 0.4642; 0.8641 0.0065 0.4166; 0.4230 0.3083 0.3466; 0.9545 0.5111 0.3039"}}, "run_times": ["a crystal's r²SCAN+rVV10 relaxation in VASP, with steps from PET-MAD, 2 runs (12 atoms): 255 to 263 s each on 16 vCPUs (AMD EPYC).", "a search of the faces with the learned potential PET-MAD, 5 runs (48 to 60 atoms): 259 to 1,230 s each on 16 vCPUs (AMD EPYC, Intel Xeon).", "a film's r²SCAN+rVV10 relaxation in VASP, with steps from PET-MAD, 4 runs (48 to 60 atoms): 281 to 1,025 s each on 16 vCPUs (AMD EPYC, Intel Xeon).", "relaxations with the learned potential PET-MAD, 2 runs (48 to 60 atoms): 27 to 29 s each on 8 vCPUs (AMD EPYC, Intel Xeon).", "a film's single points in VASP, in r²SCAN+rVV10, r²SCAN, PBEsol and the LDA, with Bader's charges by critic2, 2 runs (48 to 60 atoms): 734 to 765 s each on 16 vCPUs (AMD EPYC).", "a film's one-shot HSE06 single point in VASP, after one in r²SCAN+rVV10, 2 runs (48 to 60 atoms): 810 to 1,008 s each on 16 vCPUs (AMD EPYC).", "a crystal's single points in VASP, in r²SCAN+rVV10, r²SCAN, PBEsol and the LDA, with Bader's charges by critic2 (12 atoms): 167 s on 8 vCPUs (AMD EPYC).", "a crystal's one-shot HSE06 single point in VASP, after one in r²SCAN+rVV10, 3 runs (12 atoms): 180 to 282 s each on 8 vCPUs (AMD EPYC).", "a crystal's single points in VASP, in r²SCAN+rVV10, r²SCAN, PBEsol and the LDA, with Bader's charges by critic2, 2 runs (12 atoms): 261 to 322 s each on 16 vCPUs (AMD EPYC).", "a film's HSE06 single point in VASP, after one in r²SCAN+rVV10 (48 atoms): 5,384 s on 32 vCPUs (AMD EPYC).", "a crystal's HSE06 single point in VASP, after one in r²SCAN+rVV10 (12 atoms): 856 s on 32 vCPUs (AMD EPYC).", "a molecule's r²SCAN+rVV10 relaxation in VASP, and its single points in the other functionals (3 atoms): 457 s on 16 vCPUs (AMD EPYC)."]}